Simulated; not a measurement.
{"formula": "Ba2SrCa3Te6", "space_group": "C2/m", "property": "refractive index and optical absorption", "method": {"name": "r²SCAN+rVV10 by independent particles, moved to HSE06's gap, without excitons, local fields, phonons or spin–orbit coupling", "program": "dft", "known_error": "In our tests on 54 crystals with direct gaps over 1.2 eV, it missed the refractive index measured below the gap by 3% on average, while Abbe numbers were about a quarter too high, and absorption near the edge was often only half the measured."}, "notes": ["If p, d or f levels of Te form a band edge, spin–orbit coupling mixes them, which can brighten a weak or forbidden transition, though not one that parity forbids, and can shrink the spread between polarisations.", "The onsets share the error of HSE06's gap. In our tests on 150 semiconductors to which it gave 1 to 4 eV, HSE06 missed the measured gap by 0.3 eV on average, and was up to about 1 eV too narrow in ionic ones.", "Coordinates of k are in the reciprocal axes of the conventional cell.", "The remaining notes are on the crystal's structure and ground state.", "The gap in r²SCAN+rVV10 is typically 20 to 30% too narrow, by our tests.", "With spin–orbit coupling a gap in r²SCAN+rVV10 is usually too narrow, so it needn't be nearer the real one than the gap without."], "caution": "Some of these results are doubtful; see the notes after them.", "values": {"refractive_index_at_long_wavelengths": 2.39, "electronic_permittivity": 5.73, "refractive_index_at_589_nm": 2.59, "refractive_index_at_589_nm_by_polarisation": {"along b": 2.58, "at 45° from a": 2.58, "at 31° from c": 2.6}, "birefringence_at_long_wavelengths": 0.013, "birefringence_at_589_nm": 0.023, "abbe_number": null, "onset_of_direct_absorption_at_1_per_μm_eV": 2.98, "onset_above_band_gap_eV": 0.77, "onset_of_direct_absorption_at_10_per_μm_eV": 3.12, "direct_absorption_at_589_nm_per_μm": 0, "efficiency_of_an_ideal_solar_cell_0.5_μm_thick_by_direct_absorption_percent": 4.6}, "structure": {"cell": {"a": 20.435, "b": 4.68, "c": 9.386, "beta": 103.44}, "sites": [["Ba", "4i", 0.3341, 0, 0.6683], ["Sr", "2a", 0, 0, 0], ["Ca", "2c", 0, 0, 0.5], ["Ca", "4i", 0.3332, 0, 0.1655], ["Te", "4i", 0.1607, 0, 0.5979], ["Te", "4i", 0.1691, 0, 0.0669], ["Te", "4i", 0.4941, 0, 0.2545]], "relaxed_in": "r²SCAN+rVV10", "starting_structure": "a calculated one from the Alexandria database"}, "ground_state": {"method": "r²SCAN+rVV10", "program": "dft", "energy_above_hull_meV_per_atom": 24, "magnetic_order": "none"}, "notes_on_the_results": {"notes": ["Every transition is moved up by 0.39 eV, which makes the least direct gap 2.39 eV, as in HSE06. The band gap in HSE06 is 2.21 eV, and without phonons nothing is absorbed between the two.", "The transition across r²SCAN+rVV10's least direct gap, at a point near k = (0.44, 0, 0), is weak: its Kane energy 2|p|²/m is 0.02 eV, as a mean over polarisations. The first transition at that point whose mean Kane energy is 1 eV or more lies 0.67 eV higher.", "Direct absorption that is under 1 per μm, but can still matter in a thick piece, begins at the least direct gap of 2.39 eV.", "Some polarisation reaches 1 per μm at 2.90 eV, and at 3.01 eV all of them do, a spread of 0.11 eV. The first polarisation lies along c and the last at 35° from a, 68° apart.", "Up to 9 eV, the mean ε₂, smoothed, has a peak of 9.8 at 5.7 eV.", "The mean index rises by 0.1942 from 656 to 486 nm, for an Abbe number of 8.2, which doesn't count, since the crystal absorbs at or near those wavelengths.", "Sunlight (AM1.5G) offers 10.5 mA/cm² above the band gap of 2.21 eV, of which a film 500 nm thick on a mirror, with no reflection at its front, absorbs 2.7 by direct transitions. With only the radiative loss of a perfect absorber with that gap, a film's efficiency would be 4.6%.", "Spin–orbit coupling, which is left out, narrows the least direct gap by 0.27 eV, and may move the onsets by as much."]}, "run_times": {"this_property": ["HSE06 single point with band energies (12 atoms, 30 k-points, bands at 4 k-points): 34 s on 16 vCPUs (AMD EPYC).", "r²SCAN+rVV10 single point with independent-particle optics, 2 runs (12 atoms, 36 k-points): 55 s (1 k-point for the optics, 56 empty bands) and 24 min (104 empty bands) on 4 vCPUs (AMD EPYC).", "Together these used 1.8 vCPU-hours."]}}